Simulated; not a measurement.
{"formula": "Co3O5F", "space_group": "P2/m", "property": "orbital make-up of the electronic states", "method": {"name": "r²SCAN+U (U = 2.3 eV on Co), with Löwdin's projections of the states", "program": "our DFT code", "known_error": "In our tests on eleven compounds of Cr to Ni, VASP's U, which acts on other orbitals than our DFT code's, gave the d states 1 to 9 points more of the valence edge, in one made the lowest empty state another band's, and moved the d states' centre up by up to 0.4 eV and the anion's p down by up to 0.6 in the five where those were compared, while another choice of orbitals often changes a share by 10 to 60% of itself."}, "notes": ["Our DFT code projects the states on free atoms' orbitals, made orthogonal by Löwdin's method, and our own script averages over energy, so counts and shares are approximate.", "A shell's centre is the mean energy of the middle 80% of its filled states, over all its element's atoms, and its marks are the means around their 10% and 90% points. Its count includes its share of the bonds, so a formally empty shell has one too.", "What a shell has below the lowest energy that is counted, as in the 2s bands of N, O and F, is left out, so its count can be short.", "Energies are from the Fermi level, and states are counted down to −12 eV. A shell may have gaps between its marks, so its centre is a mean and needn't be a level. Weight in a distant band can pull a mark far out, and the centre too.", "The U lowers the filled states of the shell that it acts on and raises the empty ones, so these figures depend on its size.", "Densities of states are of both spins, and are converged to about 5%, except beside narrow peaks and in dips. Those at the Fermi level are averaged over about 0.1 eV, so beside a steep edge they take in its tail.", "The rest of the states lies in shells that aren't named, such as most elements' outer s, or in no orbital, as between the atoms. Most metals' empty p shells aren't projected on, so their neighbours' counts and shares take in part of that weight.", "The remaining notes are on the crystal's structure and ground state.", "r²SCAN+U can choose the wrong magnetic order, or give one to a crystal that really has none."], "caution": "The crystal's structure or ground state is in some doubt; see the notes after the results.", "values": {"filled_shells": {"Co 3d": {"electrons_per_atom": 7.0, "centre_eV": -3.54, "lower_mark_eV": -6.5, "upper_mark_eV": -1.4}, "O 2p": {"electrons_per_atom": 4.8, "centre_eV": -3.92, "lower_mark_eV": -6.9, "upper_mark_eV": -1.0}, "F 2p": {"electrons_per_atom": 5.6, "centre_eV": -5.93, "lower_mark_eV": -7.7, "upper_mark_eV": -3.1}}, "states_at_the_fermi_level_per_eV_per_atom": 0.26, "mean_states_per_eV_per_atom_in_ranges_from_the_fermi_level": {"−1.5 to 0 eV": 0.5, "−0.3 to 0 eV": 0.23, "0 to 0.3 eV": 0.31, "0 to 1.5 eV": 0.29}, "shares_at_the_fermi_level_percent": {"O 2p": 64, "Co 3d": 34, "F 2p": 1, "the rest": 1}, "states_at_the_fermi_level_per_eV_per_atom_of_its_element": {"Co 3d": 0.27, "O 2p": 0.29, "F 2p": 0.014}}, "structure": {"cell": {"a": 4.396, "b": 2.843, "c": 12.607, "beta": 91.27}, "sites": [["Co", "1a", 0, 0, 0], ["Co", "1h", 0.5, 0.5, 0.5], ["Co", "2m", 0.0197, 0, 0.6608], ["Co", "2n", 0.4824, 0.5, 0.8394], ["O", "2m", 0.3262, 0, 0.4264], ["O", "2m", 0.3317, 0, 0.7601], ["O", "2m", 0.3373, 0, 0.0887], ["O", "2n", 0.1582, 0.5, 0.9257], ["O", "2n", 0.1796, 0.5, 0.5894], ["F", "2n", 0.1683, 0.5, 0.2596]], "relaxed_in": "r²SCAN+U (U = 2.3 eV on Co)", "starting_structure": "a calculated one from the Materials Project"}, "ground_state": {"method": "r²SCAN+U", "program": "our DFT code", "energy_above_hull_meV_per_atom": 171, "magnetic_order": "ferromagnetic"}, "notes_on_the_results": {"notes": ["Within 1.5 eV of the Fermi level the density of states, per eV and atom and averaged over about 0.1 eV, is highest (0.75) at −1.05 eV. Within 1.5 eV of the Fermi level it is lowest (0.11) at +0.85 eV.", "The remaining notes are on the crystal's structure and ground state.", "The electrons with a U may settle in several states, and this is the lowest that a search found in this cell.", "The crystal comes out as a metal with its U, which suits insulators: a U favours moments, and an order of charges or orbitals that would open a gap can be missed."]}, "run_times": {"this_property": ["Our DFT code, r²SCAN+U single point with density of states (18 atoms, 288 k-points, 2,070-point k-mesh for the density of states, spin-polarised): 1.7 min on 16 vCPUs (AMD EPYC)."]}}